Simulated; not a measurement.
{"formula": "IrSbS", "space_group": "Pca2_1", "property": "electronic permittivity and Born charges", "method": {"name": "HSE06 perturbation theory, with the ions held, on the structure from r²SCAN", "program": "dft", "known_error": "In our tests of HSE06 on 19 crystals without moments, the electronic permittivity was typically 2% from the measured one, and at worst 35% too low."}, "notes": ["Those differ slightly, which adds to the error of any difference between the runs, and can by itself fail a check.", "The indices and the reflectance, at normal incidence, hold well below the gap and above the vibrations, and the polarisability is by Clausius and Mossotti's relation. A single permittivity is a mean over directions, and the single index and the reflectance follow from the mean electronic permittivity. The principal indices are listed lowest first, and the birefringence is their spread.", "Tensors have x along a and y in the plane of a and b, and a Born tensor is that of the atom at its site's listed position, with a row for each direction of the field.", "The structure's stability wasn't tested in HSE06.", "The values leave out spin–orbit coupling.", "The remaining notes are on the crystal's structure and ground state.", "The gap in r²SCAN is typically 20 to 30% too narrow, by our tests."], "caution": "Some of these results are doubtful; see the notes after them.", "values": {"electronic_permittivity": 13.0, "refractive_index": 3.61, "principal_refractive_indices": [3.59, 3.604, 3.627], "birefringence": 0.037, "reflectance_below_the_gap": 0.32, "electronic_polarisability_Å3_per_formula_unit": 10.7, "electronic_permittivity_tensor": [[13.0, 0, 0], [0, 12.9, 0], [0, 0, 13.2]], "born_charges_e": [{"site": "Ir", "mean": -3.15, "tensor": [[-3.15, -0.27, 0.56], [-0.47, -3.26, 0.51], [0.46, 0.71, -3.03]]}, {"site": "Sb", "mean": 3.39, "tensor": [[3.44, 0.02, 0.4], [-0.43, 3.22, -0.37], [0.06, -0.23, 3.5]]}, {"site": "S", "mean": -0.24, "tensor": [[-0.29, -0.46, -0.06], [-0.13, 0.04, -0.05], [-0.25, 0.38, -0.46]]}]}, "structure": {"cell": {"a": 6.079, "b": 6.066, "c": 6.079}, "sites": [["Ir", "4a", 0.0093, 0.2347, 0], ["Sb", "4a", 0.1194, 0.6344, 0.1166], ["S", "4a", 0.118, 0.1266, 0.3795]], "relaxed_in": "r²SCAN", "starting_structure": "a calculated one from the Materials Project"}, "ground_state": {"method": "r²SCAN", "program": "dft", "energy_above_hull_meV_per_atom": 0, "magnetic_order": "none"}, "notes_on_the_results": {"notes": ["The field's k-mesh was a little too coarse. So HSE06's response is corrected by two thirds of the change that r²SCAN shows from that mesh to a converged one, since HSE06's electronic permittivity changed by about that share in our tests. Uncorrected, the mean electronic permittivity is 12.60.", "Where the gap without exact exchange is narrow or closed, as it is here, HSE06's electronic permittivity can be far off."]}, "run_times": {"this_property": ["HSE06 single point (12 atoms, 3×3×3 k-mesh): 20 s on 16 vCPUs (AMD EPYC).", "HSE06 DFPT permittivity and Born charges with their ground state (12 atoms, 3×3×3 k-mesh): 8.0 min on 16 vCPUs (AMD EPYC).", "r²SCAN DFPT permittivity and Born charges with their ground state (12 atoms, 3×3×3 k-mesh): 2.3 min on 4 vCPUs (AMD EPYC).", "r²SCAN DFPT permittivity and Born charges with their ground state (12 atoms, 96 k-points, further k-points of its own for the field's response): 48 s on 16 vCPUs (AMD EPYC).", "Together these used 2.6 vCPU-hours."]}}